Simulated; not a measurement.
{"series": "The Σ61 (650)[001] symmetric tilt boundary in fcc crystals", "what_changes": "the crystal", "about": "These values are gathered from the members' own records, and the series may have further members that aren't given here. A pair of members is compared in the methods that have both. The methods disagree on it if two put it in opposite orders, each by more than any stated margin, and it's otherwise too close to tell if one is within that margin. Signs are counted likewise. A percentage is null where the mean size is within the margin. Agreement between methods doesn't show that they're right.", "quantities": [{"quantity": "the boundary's energy, in J/m²", "methods_and_checks": ["DFT at 0 K in the DFT code, on the lowest form that a search with potentials found, but for any that was set aside. r²SCAN relaxed it, and PBEsol and RPBE are single points, scaled to their own bulk volumes. The parted faces keep the boundary's repeat, with no larger reconstruction, and may keep part of the boundary. This sort missed its lab check, of clean boundaries in metals. The median of three of our higher-energy boundaries stood for a polycrystal. The energies were measured hot, and ours are at 0 K. Works of separation are unchecked."], "members": [{"member": "Al", "r²SCAN": 0.42, "PBEsol": 0.349, "RPBE": 0.312}, {"member": "Cu", "note": "Few or none of the search's random starts led straight to this form, so a lower one may well exist. The grains are distorted even in their middles (an atom's neighbours lie up to 0.20 Å from their places), so the two boundaries interact. "}, {"member": "Ir", "note": "With all its atoms free, the cleaved cell's thin grains or its second boundary changed, and r²SCAN's work of separation was 5.00 J/m². So the half of it around that boundary was held, which can leave the work a few per cent high.", "r²SCAN": 1.447, "PBEsol": 1.535, "RPBE": 1.312}, {"member": "Rh", "note": "Few or none of the search's random starts led straight to this form, so a lower one may well exist. The grains are distorted even in their middles (an atom's neighbours lie up to 0.19 Å from their places), so the two boundaries interact. ", "r²SCAN": 1.099, "PBEsol": 1.184, "RPBE": 0.978}]}, {"quantity": "the work of separation, in J/m²", "methods_and_checks": ["DFT at 0 K in the DFT code, on the lowest form that a search with potentials found, but for any that was set aside. r²SCAN relaxed it, and PBEsol and RPBE are single points, scaled to their own bulk volumes. The parted faces keep the boundary's repeat, with no larger reconstruction, and may keep part of the boundary. This sort missed its lab check, of clean boundaries in metals. The median of three of our higher-energy boundaries stood for a polycrystal. The energies were measured hot, and ours are at 0 K. Works of separation are unchecked."], "members": [{"member": "Al", "r²SCAN": 1.85, "PBEsol": 2.01, "RPBE": 1.54}, {"member": "Cu", "note": "Few or none of the search's random starts led straight to this form, so a lower one may well exist. The grains are distorted even in their middles (an atom's neighbours lie up to 0.20 Å from their places), so the two boundaries interact. ", "r²SCAN": 3.31, "PBEsol": 3.48, "RPBE": 2.36}, {"member": "Ir", "note": "With all its atoms free, the cleaved cell's thin grains or its second boundary changed, and r²SCAN's work of separation was 5.00 J/m². So the half of it around that boundary was held, which can leave the work a few per cent high.", "r²SCAN": 5.06, "PBEsol": 5.41, "RPBE": 4.12}, {"member": "Rh", "note": "Few or none of the search's random starts led straight to this form, so a lower one may well exist. The grains are distorted even in their middles (an atom's neighbours lie up to 0.19 Å from their places), so the two boundaries interact. ", "r²SCAN": 4.36, "PBEsol": 4.82, "RPBE": 3.52}], "agreement": {"margin": 0.04, "all methods": {"on_each_member's_sign": {"agree": 4, "disagree": 0}, "on_each_pair's_order": {"agree": 6, "disagree": 0}}, "PBEsol against r²SCAN": {"on_each_member's_sign": {"agree": 4, "disagree": 0}, "on_each_pair's_order": {"agree": 6, "disagree": 0}, "mean_difference": 0.285, "mean_absolute_difference_as_percent_of_the_mean_size": 7.8, "mean_absolute_difference_in_changes_between_members_as_percent_of_their_mean_size": 10.1}, "RPBE against r²SCAN": {"on_each_member's_sign": {"agree": 4, "disagree": 0}, "on_each_pair's_order": {"agree": 6, "disagree": 0}, "mean_difference": -0.76, "mean_absolute_difference_as_percent_of_the_mean_size": 20.9, "mean_absolute_difference_in_changes_between_members_as_percent_of_their_mean_size": 18.9}}}, {"quantity": "the excess volume, in Å³/Å²", "methods_and_checks": ["DFT at 0 K in the DFT code, on the lowest form that a search with potentials found, but for any that was set aside. r²SCAN relaxed it, and PBEsol and RPBE are single points, scaled to their own bulk volumes. The parted faces keep the boundary's repeat, with no larger reconstruction, and may keep part of the boundary. This sort missed its lab check, of clean boundaries in metals. The median of three of our higher-energy boundaries stood for a polycrystal. The energies were measured hot, and ours are at 0 K. Works of separation are unchecked."], "members": [{"member": "Al", "r²SCAN": 0.24}, {"member": "Cu", "note": "Few or none of the search's random starts led straight to this form, so a lower one may well exist. The grains are distorted even in their middles (an atom's neighbours lie up to 0.20 Å from their places), so the two boundaries interact. ", "r²SCAN": 0.11}, {"member": "Ir", "note": "With all its atoms free, the cleaved cell's thin grains or its second boundary changed, and r²SCAN's work of separation was 5.00 J/m². So the half of it around that boundary was held, which can leave the work a few per cent high.", "r²SCAN": 0.24}, {"member": "Rh", "note": "Few or none of the search's random starts led straight to this form, so a lower one may well exist. The grains are distorted even in their middles (an atom's neighbours lie up to 0.19 Å from their places), so the two boundaries interact. ", "r²SCAN": 0.2}]}]}